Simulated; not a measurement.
{"formula": "La4Mn3Sb8", "space_group": "I-42m", "property": "magnetic moments under pressure", "method": {"name": "r²SCAN+rVV10, from cells of slightly less and more volume with the shape and atoms relaxed, at 0 K", "program": "dft", "known_error": "In our tests of r²SCAN on three strongly magnetic metals, the net moment's fall with pressure was within 12% of the measured one in two of them, but three times too small in YFe₂, and in 29 crystals whose d ln m/d ln V was 1 or more, another meta-GGA found no magnetic order in half, and typically differed by a factor of two in the rest."}, "notes": ["The values leave out spin–orbit coupling.", "The remaining notes are on the crystal's structure and ground state.", "r²SCAN+rVV10 can give a metal moments that are too large, or that the real one lacks, and can choose the wrong order."], "caution": "The crystal's structure or ground state is in some doubt; see the notes after the results.", "structure": {"cell": {"a": 6.215, "c": 21.615}, "sites": [["La", "8i", 0.2491, 0.2491, 0.1338], ["Mn", "2a", 0, 0, 0], ["Mn", "4c", 0, 0.5, 0], ["Sb", "4d", 0, 0.5, 0.25], ["Sb", "4e", 0, 0, 0.2502], ["Sb", "8i", 0.2495, 0.2495, 0.4243]], "relaxed_in": "r²SCAN+rVV10", "starting_structure": "a calculated one from the Alexandria database"}, "values": {"log_moment_slope_with_log_volume": 0.29, "hydrostatic_bulk_modulus_GPa": 57.7}, "ground_state": {"method": "r²SCAN+rVV10", "program": "dft", "energy_above_hull_meV_per_atom": 0, "magnetic_order": "ferrimagnetic", "kind_of_order_is_decided_in_this_method": false}, "notes_on_the_results": {"notes": ["With 2% less and more volume (steps of 0.02 in ln V), and the shape and atoms relaxed, in the same magnetic order, the pressure changes by +1.20 and −1.11 GPa, which is a bulk modulus of 57.7 GPa. Each 1% of volume changes a by 0.25% and c by 0.50%.", "The integral of the spin density's size, which is 0.94 μB per atom, changes by −0.58% when squeezed and by +0.56% when stretched, so d ln m/d ln V is 0.29. The net moment changes by −0.026 and +0.025 μB per formula unit.", "The remaining notes are on the crystal's structure and ground state.", "The magnetic order is undecided, since the lowest states are too close to rank with confidence."]}, "run_times": {"this_property": ["r²SCAN+rVV10 relaxation in a fixed cell, 7 runs (15 atoms, 243 k-points, spin-polarised): from 49 s (1 step) to 3.2 min (4 steps) on 16 vCPUs, summing to 14 min."]}}